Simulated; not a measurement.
{"formula": "Fe15Ni", "space_group": "Pm-3m", "property": "optical response and colour of a metal", "method": {"name": "r²SCAN", "program": "dft", "known_error": "In our tests on 21 metals, its reflectance near 633 nm missed the measured one by 4 percentage points in the median, but by 19 to 28 in copper, TiN and AuAl₂, and in an earlier test by 38 in VN."}, "notes": ["The spectrum is that of independent particles, without local fields or spin–orbit coupling. The free electrons' damping isn't calculated, but taken as 0.1 eV. The transitions between bands are smeared by 0.1 eV, and their lifetimes, which would smooth peaks and dips, are left out.", "A reflectance is a flat surface's at normal incidence, and the colour is that of its mirror reflection in daylight. They and ε are means over polarisations. The film is free-standing and has that mean ε, and the sunlight is AM1.5G. The sphere is far smaller than the wavelength, and a value for a range is a mean over photon energy. The dip is the lowest clear local minimum from 390 to 750 nm, and its place is only rough.", "These are the figures of the magnetic order that is given, and can change much with that order. The plasma energy and colour can be far off if the moments are false.", "The lowest plasmon is taken as the first energy at which ε₁ rises through zero with an ε₂ under 2, or under 5 if that zero is sharp. The strongest peak of energy loss can lie far higher.", "The remaining notes are on the crystal's structure and ground state.", "r²SCAN can give a metal moments that are too large, or that the real one lacks, and can choose the wrong order."], "structure": {"cell": {"a": 5.709}, "sites": [["Fe", "1a", 0, 0, 0], ["Fe", "3c", 0, 0.5, 0.5], ["Fe", "3d", 0.5, 0, 0], ["Fe", "8g", 0.2505, 0.2505, 0.2505], ["Ni", "1b", 0.5, 0.5, 0.5]], "relaxed_in": "r²SCAN", "starting_structure": "a guess, made by putting other elements into another crystal's structure, and relaxing or resizing it with learned potentials"}, "values": {"unscreened_plasma_energy_of_free_electrons_eV": 6.12, "lowest_plasmon_eV": 7.08, "interband_onset_eV": null, "reflectance_percent": {"450 nm": 50, "550 nm": 54, "633 nm": 55, "650 nm": 55}, "permittivity_at_633_nm": {"ε1": -2.0, "ε2": 19}, "dip_in_reflectance": {"wavelength_nm": 390, "reflectance_percent": 48}, "interband_ε2": {"0.5 eV": 21, "0.75 eV": 24, "1 eV": 21, "1.25 eV": 22, "1.5 eV": 22, "2 eV": 18, "3 eV": 14, "5 eV": 6.5}, "plasmonic_quality_−ε1/ε2_at_633_nm": 0.11, "colour_CIELAB": {"L*": 78, "a*": -1, "b*": 4, "C*": 4}, "sunlight_absorbed_by_an_opaque_piece_percent": 38, "daylight_through_a_10_nm_film_percent": 24, "absorption_of_a_small_sphere_in_water_um2_per_um3": {"400 to 700 nm": 15, "700 to 1350 nm": 5.8}, "mean_interband_ε2_from_800_to_2500_nm": 22}, "ground_state": {"method": "r²SCAN", "program": "dft", "energy_above_hull_meV_per_atom": 0, "magnetic_order": "ferromagnetic"}, "notes_on_the_results": {"notes": ["The mean ε₁ first rises through zero at 2.87 eV, but with an ε₂ of 14 that is too damped to count as a plasmon. The lowest zero that is sharp, or has little loss, is the plasmon at 7.08 eV.", "Up to 8 eV, the mean ε₂ of the transitions between bands has local peaks of 19 at 3.6 eV and 5.8 at 7.7 eV. It is already over 1 at 0.3 eV, the lowest energy that is looked at, so no onset is given. A clear window, in which it stays under 1 just above the plasmon, is looked for only where the plasmon lies under 5 eV.", "The absorption of a small sphere of it in water has no strong, clear peak between 0.5 and 5 eV, but rises to 79 μm² per μm³ by 5 eV. The sphere's plasmon needs ε₁ near −3.5 and a small ε₂."]}, "run_times": {"this_property": ["r²SCAN single point with independent-particle optics (16 atoms, 1,372 k-points, 141 empty bands, spin-polarised): 1.7 h on 16 vCPUs (AMD EPYC)."]}}